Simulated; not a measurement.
{"formula": "AuSeO3", "space_group": "P-1", "property": "point defect", "of": {"defect": "O vacancy", "site": ["O", "2i", 0.265, 0.663, 0.4571]}, "method": {"name": "r²SCAN+rVV10 supercell at one k-point, searched from several starting structures in PBEsol, corrected for its size, and set against HSE06's band edges", "program": "VASP 6.6.1, with our DFT code for the band edges and the permittivity, and pydefect 0.10.1 for the correction", "known_error": "Seven anion vacancies' levels were 0.6 eV from measured ones on average; formation energies were 0.5 eV off for Schottky and Frenkel pairs, nearly all in halides, and a like calculation of neutral oxygen vacancies was 0.8 eV off."}, "notes": ["Charges from +2 to −2 were calculated, in a supercell of 60 atoms whose images lie 9.7 Å apart. There, at one mean-value k-point, away from Γ, VASP relaxed 15 defect structures with PBEsol, and then, with r²SCAN+rVV10, the best at each charge that the defect held. A relaxation stops, often at its first step in the second functional, once it is predicted to gain under 4 meV more in the first or 8 meV in the second, and that gain is counted. One that runs out of steps may have up to 50 meV left. The size correction (after Kumagai and Oba) uses a static permittivity of 4.7 to 10.0 by axis. Of three sites it is on the one that is lowest at a charge of 0, by 0.09 and 0.41 eV in PBEsol. Its other charges were started only there, and on another site its levels may differ.", "The remaining notes are on the crystal's structure and ground state.", "In our tests on compounds of Rh, Ir, Pd, Pt or Au with oxygen or a halogen, the gap in r²SCAN+rVV10 was typically 30 to 50% narrower than HSE06's, which may itself be too wide.", "With spin–orbit coupling a gap in r²SCAN+rVV10 is usually too narrow, so it needn't be nearer the real one than the gap without."], "caution": "Some of these results are doubtful; see the notes after them.", "values": {"host_band_gap_eV": 2.28, "stable_charges": [0], "further_charges_may_be_stable": true, "transition_levels": [], "formation_energy_with_fermi_level_at_valence_band_top_eV": {"0": 0.95}, "formation_energy_with_fermi_level_in_mid_gap_eV": 0.95, "growth_for_these_energies": {"chemical_potentials_from_elements_at_0_K_eV": {"O": -0.29}, "in_equilibrium_with": ["the phases into which the crystal would decompose, in its place", "elemental Au", "solid Au₂O₃ from the Materials Project"]}}, "structure": {"cell": {"a": 4.481, "b": 4.754, "c": 7.35, "alpha": 80.81, "beta": 79.92, "gamma": 87.64}, "sites": [["Au", "1a", 0, 0, 0], ["Au", "1b", 0, 0, 0.5], ["Se", "2i", 0.4573, 0.6063, 0.2477], ["O", "2i", 0.1781, 0.6284, 0.1081], ["O", "2i", 0.265, 0.663, 0.4571], ["O", "2i", 0.3893, 0.0554, 0.8208]], "relaxed_in": "r²SCAN+rVV10", "starting_structure": "a calculated one from the Alexandria database"}, "ground_state": {"method": "r²SCAN+rVV10", "program": "our DFT code", "energy_above_hull_meV_per_atom": 33, "magnetic_order": "none"}, "notes_on_the_results": {"notes": ["Aligned by the mean electrostatic potential, HSE06's valence-band top lies 0.50 eV below r²SCAN+rVV10's, and its conduction-band bottom 0.45 eV above r²SCAN+rVV10's, whose gap is 1.33 eV with the supercell's settings. These values leave out spin–orbit coupling, which narrows the ground state's gap by 0.14 eV. Unless it is said below, a deep level stays put while those edges move, so its depth changes by that edge's shift.", "The defect seems to be neutral at every Fermi level, with no level in the gap.", "At a charge of 0, its nearest Se (at first 1.68 Å away) moves about 0.3 Å inwards, and its nearest Au (at first 1.99 Å away) moves about 0.3 Å inwards.", "By these energies the crystal can't form from O₂ at 1000 K and 1 bar (−1.10 eV for O), so, of the growths that its competing phases allow, the one that needs the least of that gas is taken, whether or not it is the best. These energies put the crystal 33 meV per atom above its competing phases of other formulas, so it is taken as level with them, which narrows the chemical potentials' range or fixes them.", "A separate search, for the crystal's doping limits, found this defect lower, with a formation energy at the valence-band top of 2.73 eV at a charge of −1, 4.79 eV at −2 and 7.62 eV at −3, though perhaps on another site. So a stable charge or a level may be missing or wrong here.", "The remaining notes are on the crystal's structure and ground state.", "The crystal's relaxation moved far from the starting structure.", "Learned potentials relaxed some other structures of this formula and put them higher, and DFT didn't calculate them, so one may still be lower."]}, "run_times": {"this_property": ["Our DFT code, r²SCAN single point (10 atoms, 72 k-points): 12 s on 4 vCPUs (AMD EPYC).", "Our DFT code, r²SCAN single point (10 atoms, 280 k-points): 10 s on 16 vCPUs (AMD EPYC).", "Our DFT code, r²SCAN single point with band energies (10 atoms, 72 k-points, bands at 239 k-points): 7 s on 16 vCPUs (AMD EPYC).", "Our DFT code, r²SCAN single point with band energies (10 atoms, 72 k-points, bands at 67 k-points): 24 s on 4 vCPUs (AMD EPYC).", "Our DFT code, HSE06 single point with band energies (10 atoms, 108 k-points, bands at 6 k-points): 2.3 min on 16 vCPUs (AMD EPYC).", "Our DFT code, r²SCAN single point with band energies (10 atoms, 126 k-points, bands at 4 k-points): 14 s on 4 vCPUs (AMD EPYC).", "Our DFT code, r²SCAN DFPT Γ-point phonons, permittivity and Born charges with their ground state (10 atoms, 168 k-points, further k-points of its own for the field's response): 67 s on 16 vCPUs (AMD EPYC).", "pydefect, finite-size charge corrections, 10 runs: 2 to 3 s each on 4 vCPUs (AMD EPYC), summing to 24 s.", "Its runs, timed or not, include those on the perfect crystal, and any on an element, but not those behind its hull of competing phases."]}}